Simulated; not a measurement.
{"formula": "LaCu5P3", "space_group": "Cmcm", "property": "plasma frequency and Fermi velocity", "method": {"name": "r²SCAN", "program": "The DFT code and BoltzTraP2 26.3.1", "known_error": "In our tests on 28 metals, its plasma frequencies missed the measured ones by 13% in the median and were mostly too high, most of all in the magnets Fe and FeSn, at 1.7 and 2.6 times the measured."}, "notes": ["BoltzTraP2 interpolated the bands from 949 irreducible k-points. The sums over the Fermi surface are at 300 K, without spin–orbit coupling. The plasma frequency is Drude's, unscreened. All electrons are taken to have one mean free path λ, which isn't calculated. Correlations that make electrons heavier are left out."], "values": {"plasma_frequency_eV": 2.79, "rms_fermi_velocity_1e5_m_per_s": 4.19, "resistivity_times_mean_free_path_1e-16_ohm_m2": 28.3, "lowest_plasma_frequency_eV": 2.27, "highest_plasma_frequency_eV": 3.23, "resistivity_times_mean_free_path_along_best_axis_1e-16_ohm_m2": 20.5, "resistivity_times_mean_free_path_along_worst_axis_1e-16_ohm_m2": 43.2}, "structure": {"cell": {"a": 3.835, "b": 12.182, "c": 11.501}, "sites": [["La", "4c", 0, 0.1659, 0.25], ["Cu", "4a", 0, 0, 0], ["Cu", "8f", 0, 0.1909, 0.5608], ["Cu", "8f", 0, 0.4438, 0.1437], ["P", "4c", 0, 0.8841, 0.25], ["P", "8f", 0, 0.3783, 0.5524]], "relaxed_in": "r²SCAN", "starting_structure": "a calculated one from the Alexandria database"}, "ground_state": {"method": "r²SCAN", "program": "dft", "energy_above_hull_meV_per_atom": 2, "magnetic_order": "none"}, "notes_on_the_results": {"notes": ["The plasma frequency is 3.23 eV along a, 2.80 along b and 2.27 along c, with a root mean square of 2.79. On their own k-mesh, these sums have 0.25 states per eV and atom at the Fermi level.", "The resistivity times λ is 20.5 × 10⁻¹⁶ Ω m² along a, 29.4 along b and 43.2 along c, with a harmonic mean of 28.3."]}, "run_times": {"this_property": ["r²SCAN single point with band energies, 8 runs (18 atoms, 180 k-points): from 19 s (bands at 66 k-points) to 46 s (bands at 320 k-points) on 16 vCPUs, summing to 4.8 min.", "BoltzTraP2, band interpolation and Boltzmann transport, 4 runs (18 atoms, 8 bands): from 3 s (66 irreducible k-points) to 9 s (949 irreducible k-points) on 4 vCPUs (AMD EPYC), summing to 18 s.", "Together these used 77 vCPU-minutes."]}}